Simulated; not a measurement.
{"formula": "Sr2GeO4", "space_group": "P2_1/c", "property": "point defect", "of": {"defect": "Cl on O's site", "site": ["O", "4e", 0.1437, 0.1693, 0.1379]}, "method": {"name": "r²SCAN supercell at one k-point, searched from several starting structures in PBEsol, relaxed in VASP, given its energies by single points in our DFT code, corrected for its size, and set against HSE06's band edges, with VASP's changes of energy in a larger supercell of 252 atoms", "program": "VASP 6.6.1 for the supercells' structures, with our DFT code for their energies, our DFT code for the band edges and the permittivity, and pydefect 0.10.1 for the correction", "known_error": "Twenty donors' levels were 0.15 eV from measured ones on average, but the seven deeper than 0.1 eV were 0.4 off and the worst 1.4; formation energies were 0.5 eV off for Schottky and Frenkel pairs, nearly all in halides, and a like calculation of neutral oxygen vacancies was 0.8 eV off; those tests had no larger supercell. All those tests but the oxygen vacancies' had VASP's energies for the supercells, and not our DFT code's. The cells weren't relaxed again in our DFT code, which would usually change the energies only slightly."}, "notes": ["Only the nearest neighbours are listed, so longer bonds may be left out. An element's sites are numbered in the order in which the structure lists them. HSE06 often makes so wide a gap too narrow, by a few tenths of an eV or, in the widest, by over 2 eV, so levels may lie further from one edge or both than is given, and one just inside the true gap may be missed. The edges' error also passes into the formation energies of charged states, and of those with a shallow or localised carrier.", "The remaining notes are on the crystal's structure and ground state.", "The gap in r²SCAN is typically 20 to 30% too narrow, by our tests."], "caution": "Some of these results are doubtful; see the notes after them.", "values": {"host_band_gap_eV": 5.52, "stable_charges": null, "transition_levels": [{"charges": "+1/0", "above_valence_band_eV": null, "below_conduction_band_eV": null}, {"charges": "0/-1", "above_valence_band_eV": null, "below_conduction_band_eV": null}], "formation_energy_with_fermi_level_at_valence_band_top_eV": {"+1": -1.62, "0": null, "-1": 7.28}, "formation_energy_with_fermi_level_in_mid_gap_eV": 1.13, "growth_for_these_energies": {"favours_the_defect": "most", "chemical_potentials_from_elements_at_0_K_eV": {"Cl": -2.52, "O": -3.0}, "in_equilibrium_with": ["elemental Ge", "solid Sr₃GeO₄Cl₂ from OQMD"]}, "unpaired_electrons": {"+1": 0, "0": 1, "-1": 0}}, "structure": {"cell": {"a": 5.843, "b": 7.218, "c": 11.095, "beta": 116.92}, "sites": [["Sr", "4e", 0.0193, 0.0028, 0.3002], ["Sr", "4e", 0.2994, 0.6535, 0.571], ["Ge", "4e", 0.347, 0.217, 0.5821], ["O", "4e", 0.1437, 0.1693, 0.1379], ["O", "4e", 0.2653, 0.1709, 0.9253], ["O", "4e", 0.2754, 0.5176, 0.061], ["O", "4e", 0.3268, 0.7472, 0.3081]], "relaxed_in": "r²SCAN", "starting_structure": "a calculated one from the Materials Project"}, "ground_state": {"method": "r²SCAN", "program": "our DFT code", "energy_above_hull_meV_per_atom": 0, "magnetic_order": "none"}, "notes_on_the_results": {"notes": ["Charges from +1 to −1 were calculated, in a supercell of 112 atoms whose images lie 12.3 Å apart. There, at one mean-value k-point, away from Γ, VASP relaxed 38 defect structures with PBEsol, and then, with r²SCAN, the best at each charge that the defect held. A relaxation stops, often at its first step in the second functional, once it is predicted to gain under 4 meV more in the first or 8 meV in the second, and that gain is counted. One that runs out of steps may have up to 50 meV left. The size correction (after Kumagai and Oba) uses a static permittivity of 11.3 to 13.6 by axis. Each of three sites of O had its own search through the charges. The numbers here are for the site O1, on which the defect costs least in r²SCAN, to within 0.05 eV, at a charge of 0. Of the four sites that O has, only three were calculated.", "Aligned by the mean electrostatic potential, HSE06's valence-band top lies 0.80 eV below r²SCAN's, and its conduction-band bottom 0.21 eV above r²SCAN's, whose gap is 4.51 eV with the supercell's settings. Unless it is said below, a deep level stays put while those edges move, so its depth changes by that edge's shift.", "The formation energies and levels are from single points in our DFT code with r²SCAN, at the same k-point, on the structures that VASP relaxed: the perfect cell's and the defect's at charges of +1, 0 and −1, and also as the trapped electron distorts it. The elements' energies are our DFT code's too, as the chemical potentials are. The structures, the spins, the orbitals that decide which states count, the changes in the larger supercell and the relaxation that follows a capture are VASP's. So are r²SCAN's own gap and band edges above. Any other structure's energy is VASP's, plus the two codes' difference at the nearest of those charges.", "With r²SCAN, VASP also relaxed the states that are stable or nearly so in a larger supercell, of 252 atoms whose images lie 15.6 Å apart, and corrected them likewise. That changed their energies by +0.04 eV at +1, 0.00 eV at 0 with the electron trapped and +0.10 eV at −1. The results include those changes, while the structures, the relaxation that follows a capture and any other state's energy are the first cell's. Counting from the valence-band top, the first cell alone gave (+1/0) at 4.20 eV; (0/−1) unsettled at 4.64 eV. Not all of that is settled.", "The charges' crossing (+1/−1) lies 4.45 eV above the valence-band top.", "At a charge of +1, it has 1 Ge at 2.70 Å, 5 Sr at 2.76 to 3.48 Å and 5 O at 2.99 to 3.18 Å, where O had 1 Ge at 1.77 Å, 5 Sr at 2.53 to 3.62 Å and 5 O at 2.76 to 3.15 Å, and one Ge atom has moved 1.0 Å away from the defect's site. At a charge of −1, it has 4 Sr at 2.58 to 3.07 Å, 1 Ge at 2.67 Å and 2 O at 3.03 to 3.10 Å, where O had 1 Ge at 1.77 Å, 4 Sr at 2.53 to 2.79 Å and 2 O at 2.76 to 3.15 Å, and lies 0.6 Å off the site, and one O atom has moved 1.4 Å away from the defect's site. At a charge of 0 the defect has the localised electron. 34% of its orbital is on one Ge, with 47% in all on three O nearby. The Ge's 4 bonds to O, of 1.76 to 1.82 Å, lengthen by between 0.06 and 0.18 Å. The Ge moves 0.30 Å relative to those neighbours.", "The following capture's numbers are only for information, and aren't settled, since the energy of one of its two charges isn't. At a charge of 0 the defect can capture a hole from the valence-band top, which frees 4.16 eV. The atoms then move, by 4.9 amu^½ Å in mass-weighted distance, and give 2.12 eV to phonons, so the emission peaks at 2.04 eV. Of that relaxation, 0.35 eV is the correction for the cell's size, mostly for the ions' polarisation beyond it. The motion and its forces are only those within the cell. By the forces that set off that motion, the phonons' mean energy is 52 meV, and so the Huang–Rhys factor is 41. That makes the band 0.78 eV wide at half its height in the cold, and 0.89 eV at 300 K. The two states' parabolas cross 0.49 eV up, which is the classical barrier to capture without light. Any error in HSE06's gap passes into these energies.", "The levels on the other sites are only for information, and are from r²SCAN's energies in the first supercell, counted from HSE06's valence-band top. On O4 it costs 0.83 eV more in mid-gap, and has (+1/−1) at 4.09 eV. On O3 it costs 0.88 eV more in mid-gap, and has (+1/−1) at 4.19 eV.", "At a charge of 0 the electron is loosely trapped. In our tests such ones came out up to 1.1 eV deeper than in HSE06, so that charge's energy and levels aren't settled.", "These numbers aren't settled, and are only for information. The charges that came out stable are +1, 0 and −1. With the Fermi level at the valence-band top, the formation energy came out at 2.54 eV at a charge of 0. A localised carrier's energy is from an orbital of the distorted cell without it, and moves with its band edge from r²SCAN to HSE06. Counted from the valence-band top, the runs put the level (+1/0) at 4.16 eV and the level (0/−1) at 4.74 eV.", "Cl₂ and O₂ are taken as no richer than at 1000 K and 1 bar, and all else is at 0 K. With the Fermi level less than 1.62 eV above the valence-band top its energy is below zero, so it would form until it had pushed the Fermi level back. The supercell's shape and volume were held, and the strain around this Cl reaches its images, so the formation energies may be too high or too low.", "Another form of this crystal is 1 meV per atom lower, so this one may be unstable to a distortion that this supercell can't hold."]}, "run_times": {"this_property": ["Our DFT code, r²SCAN single point, 6 runs: from 16 s (28 atoms, 24 k-points) to 1.9 min (112 atoms, 1 k-point, spin-polarised) on 4 vCPUs, summing to 5.7 min.", "Our DFT code, HSE06 single point with band energies (28 atoms, 18 k-points, bands at 7 k-points): 3.9 min on 16 vCPUs (AMD EPYC).", "Our DFT code, r²SCAN single point with band energies (28 atoms, 48 k-points, bands at 4 k-points): 10 s on 16 vCPUs (AMD EPYC).", "Our DFT code, r²SCAN DFPT Γ-point phonons, permittivity and Born charges with their ground state (28 atoms, 24 k-points, further k-points of its own for the field's response): 3.1 min on 4 vCPUs (Intel Xeon 6975P-C).", "pydefect, finite-size charge corrections, 44 runs: 2 to 4 s each on 4 vCPUs, summing to 1.9 min.", "Our DFT code, r²SCAN single point with band energies (28 atoms, 48 k-points, bands at 14 k-points): 36 s on 4 vCPUs (Intel Xeon).", "Its runs, timed or not, include those on the perfect crystal, and any on an element, but not those behind its hull of competing phases."]}}